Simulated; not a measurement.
{"formula": "LiVF6", "space_group": "C2/m", "property": "spin–orbit splittings at the band edges", "method": {"name": "r²SCAN with spin–orbit coupling", "program": "dft", "known_error": "In our tests on 11 semiconductors with no atom heavier than tellurium, r²SCAN's split-off energies were typically 5% under the measured ones (in Carrier and Wei, arXiv:cond-mat/0403409), while its gaps are usually too narrow, and its spin splittings have had only one test against measurement (Sakano et al., arXiv:1205.3005)."}, "notes": ["The bands, and so the gap, were made self-consistent with spin–orbit coupling, with no atom moved.", "The crystal has an inversion, which with time reversal keeps every level twofold, so no band's spins are split.", "Coordinates of k are in the reciprocal axes of the conventional cell.", "The remaining notes are on the crystal's structure and ground state.", "The gap of a halide in r²SCAN is typically 25 to 35% too narrow, by our tests."], "structure": {"cell": {"a": 8.972, "b": 5.349, "c": 5.161, "beta": 125.17}, "sites": [["Li", "2a", 0, 0, 0], ["V", "2d", 0, 0.5, 0.5], ["F", "4i", 0.2664, 0, 0.1723], ["F", "8j", 0.0466, 0.2649, 0.3121]], "relaxed_in": "r²SCAN", "starting_structure": "a calculated one from the Materials Project"}, "values": {"r²SCAN_gap_without_the_coupling_eV": 3.43, "r²SCAN_gap_with_the_coupling_eV": 3.42, "valence_top_at": "near k = (0.56, 0, 0.01)", "conduction_bottom_at": "zone-boundary point k = (1, 0, 0)", "valence_spin_splitting_meV": 0, "valence_spin_splitting_coefficient_α_eV_Å": 0, "conduction_spin_splitting_meV": 0, "conduction_spin_splitting_coefficient_α_eV_Å": 0}, "ground_state": {"method": "r²SCAN", "program": "dft", "energy_above_hull_meV_per_atom": 0, "magnetic_order": "none"}, "notes_on_the_results": {"notes": ["Without the coupling, neither edge is a threefold level that lies clear of the other bands, so no split-off energy is given."]}, "run_times": {"this_property": ["r²SCAN+SOC single point with band energies (8 atoms, 105 k-points, with a search for the band edges over many further k-points): 9 s on 16 vCPUs (AMD EPYC)."]}}